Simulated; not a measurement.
{"formula": "CaMg6NiO8", "space_group": "P4/mmm", "property": "effective masses", "method": {"name": "r²SCAN+U without spin–orbit coupling or phonons, as the bare bands' conductivity masses, averaged over each edge's carriers at 300 K", "program": "The DFT code and BoltzTraP2 26.3.1"}, "notes": ["A carrier's mass is the harmonic mean over directions.", "The distance to the next band is the least at one k-point, among the states within 0.1 eV of the edge.", "The moments are held in their order, which a real crystal may have lost at 300 K. Another order, even of nearly the same energy, can halve or double a heavy mass.", "Values are capped at 50 mₑ. A heavier mass is only rough, and the interpolation's noise can make it far too light.", "The calculated cell is nearly 16 copies of a smaller one. That folds the bands, so the next band can be the same one, brought from another wavevector.", "These masses can depend strongly on the U, and with the same U two codes differed by a quarter in one of our tests. Real carriers in such a crystal may hop as small polarons, which are left out.", "The remaining notes are on the crystal's structure and ground state.", "In our tests on oxides of divalent Mn or Ni, the gap in r²SCAN with a U was mostly too narrow, by up to 1.8 eV.", "r²SCAN+U can choose the wrong magnetic order, or give one to a crystal that really has none."], "caution": "Some of these results are doubtful; see the notes after them.", "structure": {"cell": {"a": 4.32, "c": 8.532}, "sites": [["Ca", "1a", 0, 0, 0], ["Mg", "1c", 0.5, 0.5, 0], ["Mg", "1d", 0.5, 0.5, 0.5], ["Mg", "4i", 0, 0.5, 0.2575], ["Ni", "1b", 0, 0, 0.5], ["O", "2e", 0, 0.5, 0.5], ["O", "2f", 0, 0.5, 0], ["O", "2g", 0, 0, 0.2642], ["O", "2h", 0.5, 0.5, 0.2513]], "relaxed_in": "r²SCAN+U (U = 2.4 eV on Ni)", "starting_structure": "a calculated one from the Materials Project"}, "values": {"electron_mass_mₑ": 4.9, "electron_masses_by_direction_mₑ": {"in the ab plane": 3.3, "along c": "over 50"}, "electron_density_of_states_mass_mₑ": 6.2, "effective_density_of_conduction_states_at_300_K_per_cm3": 3.9e+20, "distance_to_the_next_conduction_band_of_its_spin_eV": 0.49, "hole_mass_mₑ": 5.4, "hole_masses_by_direction_mₑ": {"in the ab plane": 3.9, "along c": 22}, "hole_density_of_states_mass_mₑ": 9.1, "effective_density_of_valence_states_at_300_K_per_cm3": 6.9e+20, "distance_to_the_next_valence_band_of_its_spin_eV": 0.39}, "ground_state": {"method": "r²SCAN+U", "program": "dft", "energy_above_hull_meV_per_atom": 79, "magnetic_order": "antiferromagnetic"}, "notes_on_the_results": {"notes": ["Electrons: 3.26 mₑ in the ab plane and 530 along c, with a harmonic mean of 4.88. Their density-of-states mass, with all bands and valleys, is 6.20 mₑ. At the edge's own wavevector, the next band of its spin lies 0.69 eV higher. Among the states within 0.1 eV of the edge, that vertical distance falls to about 0.49 eV."], "on_the_method": {"known_error": "We have no test on magnets or on bands as narrow as its electrons' and holes', whose masses depend strongly on the functional and the U, and whose real carriers often hop as small polarons."}}, "run_times": {"this_property": ["r²SCAN+U single point with band energies, 4 runs (32 atoms, 147 k-points, spin-polarised): from 20 s (bands at 27 k-points) to 1.9 min (bands at 320 k-points) on 16 vCPUs (AMD EPYC), summing to 4.6 min.", "BoltzTraP2, band interpolation and Boltzmann transport (32 atoms, 10 bands, 153 irreducible k-points): 4 s on 4 vCPUs (AMD EPYC).", "Together these used 73 vCPU-minutes."]}}